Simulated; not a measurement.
{"formula": "Ca5Pt3", "space_group": "P6_3/mcm", "property": "orbital make-up of the electronic states", "method": {"name": "r²SCAN, with Löwdin's projections of the states", "program": "our DFT code", "known_error": "In our tests on 61 crystals, our DFT code and VASP agreed within 0.05 eV on a centre and 1 point on a share nine times in ten, but another choice of orbitals often changes a share by 10 to 60% of itself, and typically moves a centre by 0.1 eV, or by 0.3 for an early metal's d and 0.7 for a metal's p."}, "notes": ["Our DFT code projects the states on free atoms' orbitals, made orthogonal by Löwdin's method, and our own script averages over energy, so counts and shares are approximate.", "A shell's centre is the mean energy of the middle 80% of its filled states, over all its element's atoms, and its marks are the means around their 10% and 90% points. Its count includes its share of the bonds, so a formally empty shell has one too.", "Energies are from the Fermi level, and states are counted down to −12 eV. A shell may have gaps between its marks, so its centre is a mean and needn't be a level. Weight in a distant band can pull a mark far out, and the centre too.", "Densities of states are of both spins, and are converged to about 5%, except beside narrow peaks and in dips. Those at the Fermi level are averaged over about 0.1 eV, so beside a steep edge they take in its tail.", "The empty d shell of Ca is projected on for the shares, and not for the counts.", "The d shell of Ca is wide enough to take in part of the neighbours' states, so its weight at the Fermi level can be too high.", "These states are calculated without spin–orbit coupling, which would split Pt 5d."], "caution": "Some of these results are doubtful; see the notes after them.", "values": {"filled_shells": {"Pt 5d": {"electrons_per_atom": 9.5, "centre_eV": -2.9, "lower_mark_eV": -3.4, "upper_mark_eV": -2.3}}, "states_at_the_fermi_level_per_eV_per_atom": 0.27, "mean_states_per_eV_per_atom_in_ranges_from_the_fermi_level": {"−1.5 to 0 eV": 0.33, "−0.3 to 0 eV": 0.31, "0 to 0.3 eV": 0.31, "0 to 1.5 eV": 0.68}, "shares_at_the_fermi_level_percent": {"Ca 3d": 46, "Pt 5d": 8, "the rest": 46}, "states_at_the_fermi_level_per_eV_per_atom_of_its_element": {"Ca 3d": 0.2, "Pt 5d": 0.062}}, "structure": {"cell": {"a": 8.473, "c": 6.415}, "sites": [["Ca", "4d", "1/3", "2/3", 0], ["Ca", "6g", 0.263, 0, 0.25], ["Pt", "6g", 0.6101, 0, 0.25]], "relaxed_in": "r²SCAN", "starting_structure": "a calculated one from the Alexandria database"}, "ground_state": {"method": "r²SCAN", "program": "our DFT code", "energy_above_hull_meV_per_atom": 21, "magnetic_order": "none"}, "notes_on_the_results": {"notes": ["Within 1.5 eV of the Fermi level the density of states, per eV and atom and averaged over about 0.1 eV, is highest (1.16) at +1.45 eV. Unaveraged, it is under 0.002, as in a gap or a very light band, from about −1.69 to −1.49 eV.", "The rest of the states lies in shells that aren't named, such as most elements' outer s, or in no orbital, as between the atoms. At the Fermi level it is so large that the named shells are a poor description. Most metals' empty p shells aren't projected on, so their neighbours' counts and shares take in part of that weight.", "The remaining notes are on the crystal's structure and ground state.", "Another structure of this formula, one built by analogy with a form of Ca₅Zn₃, in space group I4/mcm, lies 14 meV per atom below the crystal."]}, "run_times": {"this_property": ["Our DFT code, r²SCAN single point with density of states, 2 runs (16 atoms, 150 k-points, 810-point k-mesh for the density of states): 72 to 74 s each on 16 vCPUs (Intel Xeon).", "Of these, the runs added for the analysis of the shells (methods run: r²SCAN) used 19 vCPU-minutes.", "Of these, the runs added for the analysis of the Fermi level (methods run: r²SCAN) used 20 vCPU-minutes.", "A calculation may also rest on runs that weren't added for it."]}}